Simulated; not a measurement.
{"formula": "TlBiPa2O8", "space_group": "I-4", "property": "band gap", "method": {"name": "HSE06, without phonons or spin–orbit coupling, but for the values that name the coupling", "program": "dft", "known_error": "In our three tests on gaps that end in an empty f level, HSE06 without spin–orbit coupling lay 0 to 1.1 eV above the measured optical gap."}, "notes": ["The change that spin–orbit coupling makes to the gap is from HSE06 made self-consistent with it.", "Coordinates of k are in the reciprocal axes of the conventional cell.", "The remaining notes are on the crystal's structure and ground state.", "Few compounds of Pa have been made, so a missing competing phase is likelier than usual."], "structure": {"cell": {"a": 5.469, "c": 10.9}, "sites": [["Tl", "2a", 0, 0, 0], ["Bi", "2c", 0, 0.5, 0.25], ["Pa", "2b", 0, 0, 0.5], ["Pa", "2d", 0, 0.5, 0.75], ["O", "8g", 0.2057, 0.2278, 0.6406], ["O", "8g", 0.2307, 0.2481, 0.8913]], "relaxed_in": "r²SCAN", "starting_structure": "a calculated one from the Alexandria database"}, "values": {"band_gap_eV": 2.5, "gap_type": "indirect", "valence_top_at": "zone-boundary point k = (0.5, 0.5, 0.5)", "conduction_bottom_at": "zone-boundary point k = (0, 0, 1)", "least_direct_gap_eV": 3.47, "least_direct_gap_at": "zone-boundary point k = (0.5, 0.5, 0.5)", "band_gap_with_spin_orbit_eV": 2.46, "least_direct_gap_with_spin_orbit_eV": 3.28}, "ground_state": {"method": "r²SCAN", "program": "dft", "energy_above_hull_meV_per_atom": 25, "band_gap_eV": 1.73, "band_gap_with_spin_orbit_eV": 1.7, "magnetic_order": "none"}, "run_times": {"this_property": ["HSE06 single point with band energies, 2 runs (12 atoms): 27 s (3×3×3 k-mesh, bands at 2 k-points) and 51 s (75 k-points, bands at 5 k-points) on 16 vCPUs.", "HSE06+SOC single point with band energies (12 atoms, 3×3×3 k-mesh, bands at 2 k-points): 2.8 min on 16 vCPUs (Intel Xeon).", "Together these used 65 vCPU-minutes."]}}